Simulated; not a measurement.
{"material": "amorphous As₃₅Se₆₅", "family": "selector and phase-change alloys", "design": {"base": "Se", "second": "As", "second_percent": 35, "third": null, "third_percent": 0, "fourth": null, "fourth_percent": 0}, "nominal_atomic_percent": {"As": 35.0, "Se": 65.0}, "method": "One cell of this glass, which learned potentials quenched from the melt and DFT then relaxed. One cell's values scatter about the glass's. The melts were cooled under a load, which was chosen to bring six trial glasses near their measured densities. So fast a quench leaves more disorder than a real glass has, and the composition may really crystallise or unmix. VASP then calculated the cells in r²SCAN+rVV10 at one k-point, without spin. A cell counts as relaxed if no force is over 0.15 eV/Å. A learned potential proposes how the ions follow a strain or a field, and directions in which it slides are pinned. That can leave one cell's modulus a fifth too high. The moduli are Voigt's averages, an upper bound. Neighbours are counted within 0.4 Å of the sum of their covalent radii but not across four-membered rings, and their means are over the atoms. The mean bond length averages each kind of bond's median. The formation energy is from the elements' crystals and molecules, whose runs had their own cutoff and k-meshes, with no correction. The electrons' responses are plain r²SCAN's. The spectrum is of independent electrons on a finer mesh, with the empty bands raised by HSE06's shift. Tauc's line is fitted where α is 100,000 to 400,000 per cm. The index is at 1550 nm, from that spectrum alone. The index leaves out the defects' absorption, below the Tauc gap or under 0.25 eV in r²SCAN. A nearly gapless cell's index can be a fifth from the others'.", "check_against_measurements": {"summary": "Against measurements on chalcogenide films and glasses, this method's mean error, and its root-mean-square error in a change, were: density 3% low and 4% (32 cases, and 1 with no value); Young's modulus 14% low and 20% (32 cases); index 7% high and 11% (18 cases); dielectric constant κ 4% high and 24% (8 cases, and 2 with no value); Tauc gap 22% low and 29% (27 cases). Over amorphous materials of all sorts, they were 1% high and 2% for 50 bond lengths, and 1% high and 13% for 53 coordination numbers. Between like materials the Tauc gap did no better than predicting no change. There were too few cases to judge dielectric constant κ. No formation energy or thermal conductivity was compared.", "properties": {"density": {"bar": "met", "least_change_taken_as_resolved": "10%"}, "Young's modulus": {"bar": "missed, with an error in a change of 20%, against a bar of 13% and 44% for predicting no change", "least_change_taken_as_resolved": "22%"}, "refractive index": {"bar": "missed, with an error in a change of 11%, against a bar of 3.5% and 22% for predicting no change", "least_change_taken_as_resolved": "13%"}, "mean bond length": {"bar": "missed, with an error in a change of 2.7% among films, against a bar of 2% and 22% for predicting no change", "least_change_taken_as_resolved": "4%"}, "mean coordination number": {"bar": "missed, with an error in a change of 13% (15% among films), against a bar of 10% and 69% for predicting no change", "least_change_taken_as_resolved": "17%"}}, "failed": {"Tauc gap, between like materials": "an error in a change of 29%, against a bar of 9% and 24% for predicting no change"}}, "atoms_in_the_cell": {"As": 34, "Se": 64}, "density_g_per_cm3": 4.457, "youngs_modulus_gpa": 14.31, "mean_coordination": 2.367, "mean_bond_length_angstrom": 2.422, "formation_energy_ev_per_atom": -0.026, "static_dielectric_constant": 12.178, "refractive_index": 2.892, "tauc_gap_ev": 1.443, "bulk_modulus_gpa": 12.527, "shear_modulus_gpa": 5.463, "electronic_dielectric_constant": 7.989, "hse06_gap_between_levels_at_gamma_ev": 1.484, "failures": [], "structure_from_the_learned_potential": {"cubic_cell_side_angstrom": 14.194, "positions_angstrom": {"As": [[1.567, 4.611, 2.883], [5.34, 11.238, 6.02], [0.642, 8.096, 8.014], [11.037, 6.339, 11.115], [12.642, 10.927, 8.787], [10.548, 9.418, 0.108], [3.037, 8.202, 0.087], [13.833, 0.984, 5.408], [10.437, 1.905, 4.416], [7.657, 9.282, 8.117], [4.101, 13.133, 0.214], [0.204, 9.387, 3.992], [2.068, 2.539, 7.857], [0.115, 5.784, 10.711], [4.783, 0.737, 9.469], [7.072, 6.441, 6.465], [6.011, 4.131, 10.43], [6.775, 3.121, 1.955], [9.696, 13.516, 10.365], [7.484, 10.652, 11.256], [1.432, 13.629, 12.209], [6.878, 10.108, 0.632], [2.938, 14.003, 5.409], [8.71, 2.7, 9.215], [4.055, 6.639, 8.76], [3.79, 3.996, 0.151], [13.352, 13.965, 10.112], [10.984, 6.527, 7.459], [7.92, 14.158, 1.176], [1.537, 10.287, 12.105], [9.532, 12.907, 13.879], [0.38, 11.809, 5.935], [11.907, 11.855, 2.613], [4.56, 8.843, 3.293]], "Se": [[13.958, 7.121, 4.96], [8.6, 13.271, 3.313], [13.669, 0.853, 12.234], [0.301, 5.72, 8.288], [2.677, 9.657, 1.989], [7.564, 11.42, 7.024], [3.663, 5.478, 2.033], [10.341, 3.07, 6.543], [7.909, 0.41, 9.16], [4.871, 7.623, 6.683], [3.266, 5.476, 12.468], [5.71, 9.678, 9.764], [12.99, 8.64, 9.513], [1.815, 5.998, 4.868], [2.422, 0.401, 8.915], [3.076, 2.196, 5.685], [4.74, 12.927, 10.932], [5.261, 13.652, 5.947], [9.258, 9.809, 9.853], [1.787, 4.103, 11.21], [12.739, 10.258, 5.602], [12.377, 4.341, 10.907], [13.364, 2.968, 4.125], [6.629, 3.461, 8.19], [14.004, 4.628, 14.185], [14.145, 6.055, 1.849], [3.875, 9.841, 12.688], [5.973, 8.043, 1.487], [8.218, 0.913, 4.707], [9.832, 0.586, 12.413], [0.723, 11.496, 8.409], [10.837, 7.021, 0.417], [2.527, 8.318, 9.571], [5.819, 7.303, 10.274], [13.867, 2.262, 7.472], [5.981, 13.501, 12.863], [8.031, 3.377, 11.474], [2.053, 10.16, 5.384], [8.267, 8.009, 5.026], [11.308, 0.662, 9.212], [13.133, 1.74, 2.069], [11.72, 13.213, 0.595], [2.68, 0.778, 13.736], [9.994, 8.608, 6.535], [9.47, 5.967, 9.272], [4.552, 2.368, 11.197], [8.982, 10.107, 1.84], [8.841, 2.183, 1.141], [14.157, 12.454, 2.933], [12.164, 3.314, 0.666], [12.536, 11.852, 11.024], [11.588, 0.075, 5.478], [6.159, 4.333, 14.101], [7.921, 4.862, 3.132], [9.578, 5.836, 12.99], [2.713, 14.162, 3.005], [7.621, 8.899, 12.855], [0.779, 8.391, 13.36], [9.88, 5.24, 5.72], [12.462, 9.698, 1.51], [4.93, 0.199, 2.1], [6.058, 5.45, 4.52], [5.732, 10.929, 3.651], [0.879, 11.879, 13.777]]}}, "structure_relaxed_by_dft": {"cubic_cell_side_angstrom": 14.149, "positions_angstrom": {"As": [[1.712, 4.518, 2.694], [5.438, 11.127, 6.025], [0.63, 8.169, 8.06], [11.033, 6.237, 11.021], [12.507, 10.904, 8.823], [10.502, 9.358, 0.153], [2.986, 8.14, 0.108], [13.903, 0.962, 5.338], [10.508, 1.923, 4.365], [7.762, 9.213, 8.062], [4.025, 13.166, 0.304], [0.304, 9.3, 3.951], [2.191, 2.688, 7.719], [0.112, 5.686, 10.681], [4.682, 0.787, 9.567], [6.982, 6.334, 6.439], [6.052, 4.097, 10.563], [6.723, 3.203, 1.736], [9.651, 13.441, 10.244], [7.503, 10.647, 11.196], [1.356, 13.744, 12.286], [6.833, 10.109, 0.66], [2.959, 13.866, 5.527], [8.55, 2.591, 8.966], [4.046, 6.578, 8.878], [3.917, 4.093, 14.079], [13.22, 13.999, 10.211], [10.942, 6.6, 7.368], [7.806, 14.107, 1.225], [1.575, 10.303, 12.066], [9.317, 12.708, 13.858], [0.283, 11.81, 5.92], [11.79, 11.753, 2.649], [4.605, 8.777, 3.325]], "Se": [[14.139, 7.039, 4.969], [8.651, 13.269, 3.333], [13.498, 0.965, 12.319], [0.302, 5.777, 8.247], [2.674, 9.57, 2.076], [7.68, 11.362, 6.952], [3.856, 5.391, 1.959], [10.44, 3.159, 6.445], [7.814, 0.285, 8.998], [4.773, 7.463, 6.729], [3.212, 5.586, 12.283], [5.73, 9.687, 9.731], [12.977, 8.667, 9.634], [1.957, 5.796, 4.767], [2.324, 0.649, 8.991], [3.238, 2.116, 5.615], [4.602, 12.878, 10.979], [5.289, 13.532, 6.065], [9.297, 9.694, 9.859], [1.814, 4.023, 11.142], [12.727, 10.126, 5.557], [12.343, 4.218, 10.792], [13.448, 2.863, 3.936], [6.376, 3.459, 8.223], [13.849, 4.572, 14.03], [0.208, 6.068, 1.615], [3.876, 9.82, 12.749], [5.934, 8.008, 1.437], [8.305, 0.932, 4.766], [9.518, 0.43, 12.369], [0.609, 11.551, 8.398], [10.737, 6.941, 0.382], [2.565, 8.346, 9.573], [5.845, 7.368, 10.316], [13.949, 2.416, 7.314], [5.882, 13.499, 12.86], [8.187, 3.302, 11.285], [2.071, 10.279, 5.343], [8.076, 7.984, 4.974], [11.215, 0.831, 9.276], [13.022, 1.648, 1.901], [11.528, 13.0, 0.56], [2.578, 0.873, 13.898], [9.835, 8.667, 6.414], [9.478, 5.904, 9.156], [4.617, 2.332, 11.394], [8.927, 10.033, 1.886], [8.797, 2.148, 1.093], [14.013, 12.473, 2.901], [11.991, 3.401, 0.758], [12.345, 11.887, 11.049], [11.628, 0.144, 5.571], [6.282, 4.549, 13.849], [7.841, 4.84, 3.098], [9.518, 5.766, 12.859], [2.718, 13.798, 3.142], [7.624, 8.922, 12.835], [0.751, 8.444, 13.35], [9.874, 5.31, 5.608], [12.357, 9.531, 1.653], [4.926, 0.171, 2.235], [5.948, 5.372, 4.488], [5.731, 10.899, 3.626], [0.875, 11.881, 13.732]]}}, "run_times": ["melt and quench on a learned NEP in LAMMPS, and an anneal on PET-MAD-S 1.6, 6 runs (97 to 102 atoms): 726 to 1,406 s each on 4 vCPUs (AMD EPYC, Intel Xeon).", "r²SCAN+rVV10 relaxation in VASP, 6 runs (97 to 102 atoms): 519 to 3,301 s each on 16 vCPUs (AMD EPYC, Intel Xeon).", "r²SCAN response to a field in VASP, with no result, 2 runs: 69 to 143 s each on 16 vCPUs (AMD EPYC).", "r²SCAN+rVV10 elastic constants in VASP, 6 runs (97 to 102 atoms): 604 to 1,241 s each on 16 vCPUs (AMD EPYC, Intel Xeon).", "HSE06 levels in VASP, 4 runs (97 to 102 atoms): 183 to 275 s each on 16 vCPUs (AMD EPYC, Intel Xeon).", "r²SCAN optical spectrum in VASP, 4 runs (97 to 102 atoms): 538 to 1,043 s each on 16 vCPUs (AMD EPYC, Intel Xeon).", "r²SCAN response to a field in VASP, 2 runs (98 atoms): 1,313 to 2,313 s each on 16 vCPUs (AMD EPYC, Intel Xeon).", "r²SCAN+rVV10 force constants in VASP, 2 runs (98 atoms): 422 to 572 s each on 16 vCPUs (AMD EPYC, Intel Xeon)."]}